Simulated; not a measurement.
{"formula": "OsO2", "space_group": "P4_2/mnm", "property": "relaxed structure and ground state", "method": {"name": "SCAN", "program": "VASP 6.6.1", "in_general": "The crystal is relaxed with density functional theory in VASP, a plane-wave PAW code, using SCAN, a meta-GGA functional, with spin. DFT starts from a learned potential's guess (PET-MAD or PET-OMat) where that lies near the starting structure, and from the starting structure too where the guess goes far. A few collinear magnetic orders are tried wherever a moment survives, and the relaxation keeps the starting symmetry unless such an order lowers it. All this is at 0 K, for perfectly ordered crystals, without zero-point energy, spin–orbit coupling, a Hubbard U or long-range dispersion forces. VASP gives the energies, forces and stresses, and our own optimiser moves the atoms and the cell, with the stress corrected for the finite cutoff.", "caveats": ["The ground state's runs didn't search the filling of the open d or f shell, so a state of lower energy, perhaps with a gap, may have been missed."]}, "values": {"volume_Å3_per_atom": 10.6, "density_g_per_cm3": 11.6, "formation_energy_eV_per_atom": -1.008, "band_gap_eV": 0.0, "magnetic_order": "antiferromagnetic", "net_spin_moment_μB_per_formula_unit": 0.0, "largest_atomic_spin_moment_μB": 0.41}, "structure": {"cell": {"a": 4.468, "c": 3.186}, "sites": [["Os", "2a", 0, 0, 0], ["O", "4f", 0.3066, 0.3066, 0]], "relaxed_in": "SCAN", "starting_structure": "a measured one from the Crystallography Open Database", "before_relaxation": {"space_group": "P4_2/mnm", "cell": {"a": 4.5, "c": 3.184}, "sites": [["Os", "2a", 0, 0, 0], ["O", "4f", 0.3081, 0.3081, 0]]}}, "measured": ["Measured at an unlisted temperature: a = 4.500 Å and c = 3.184 Å (Baur and Khan, Acta Crystallographica B, 1971; COD 9007542). The relaxed volume is 1.4% smaller. In the measured cell, the relaxed fractional coordinates put every atom within 0.01 Å of its measured place."], "notes_on_the_results": {"notes": ["Relaxed OsO₂: space group P4_2/mnm, 6 atoms in the primitive cell, 10.60 Å³ per atom, 11.60 g/cm³", "Neighbours: Os has 6 O (2 at 1.94 and 4 at 2.01 Å) [OsO₆ octahedron, angles 75 to 105°]. O has 3 Os (1 at 1.94 and 2 at 2.01 Å). The shortest Os–Os distance is 3.19 Å.", "Formation energy: −1.008 eV per atom, from hcp Os (space group P6_3/mmc) and O₂ molecules.", "Magnetism: undecided, since the lowest states are too close to rank with confidence. The results here are for one of them, which is antiferromagnetic, with no net moment. Spins are parallel out to 3.19 Å, and opposed in all of the Os–Os pairs at 3.54 Å and in none at 4.47 Å. The spins form alternating (100) layers, 2.2 Å apart. The moments within atomic spheres, whose radii are about 0.4 of each atom's shortest bond and so grow with it, are Os ±0.41 μB.", "This is the lowest state found from ten collinear starts. On the structure relaxed from parallel spins, rougher runs with fewer k-points give the states these energies in meV per Os, by the share of Os–Os pairs that are opposed: this order (all at 3.53 Å), −2.3; no moments, 0. With each relaxed and with the full k-points, this state lies 1.4 meV per Os below the state without moments.", "Band gap (SCAN): none, so it is a metal. Its electrons could fill whole bands, but these overlap the next by at least 1.35 eV. The density of states at the Fermi level, averaged over about 0.1 eV, is 0.26 per eV per atom."]}, "run_times": {"this_calculation": ["VASP, SCAN single point, 14 runs: from 27 s (6 atoms, 250 k-points, light settings) to 19 min (12 atoms, 5×5×5 k-mesh, spin-polarised, light settings) on 4 vCPUs, summing to 62 min.", "VASP, SCAN single point, 2 runs (spin-polarised): 79 s (6 atoms, 686 k-points) and 12 min (24 atoms, 64 k-points, light settings) on 16 vCPUs (AMD EPYC).", "The learned potential PET-OMat, finite-difference Hessian to precondition DFT's relaxation, 4 runs (6 atoms): 7 to 10 s each on 4 vCPUs, summing to 33 s.", "VASP, SCAN relaxation, 2 runs (6 atoms, 300 k-points): 2.9 min (4 steps) and 4.2 min (5 steps) on 4 vCPUs (AMD EPYC).", "VASP, SCAN relaxation, 2 runs (6 atoms): 95 s (700 k-points, 3 steps) and 2.9 min (300 k-points, spin-polarised, 4 steps) on 16 vCPUs (AMD EPYC).", "VASP, SCAN single point with band energies (6 atoms, 686 k-points, bands at 297 k-points, spin-polarised): 3.2 min on 16 vCPUs (Intel Xeon).", "Together these used 10 vCPU-hours."]}}